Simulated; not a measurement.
{"formula": "NdTbH2I4", "space_group": "P-6m2", "property": "electric field gradients and quadrupole couplings", "method": {"name": "r²SCAN+rVV10", "program": "our DFT code", "known_error": "In our tests on 74 crystals, 83 quadrupole couplings of various elements lay typically 10% from the measured ones, and within 25% four times in five, though small ones can be far off."}, "notes": ["The gradients are for atoms at rest. Vzz is the tensor's principal value of largest size. A coupling is the size of eQVzz/h, for the isotope's tabulated quadrupole moment Q (Stone, IAEA, INDC(NDS)-0833, 2021). A site's number counts its element's sites in the structure's order.", "Spin–orbit coupling is left out, which can move the gradients at and beside I. In our tests it moved some heavy elements' by next to nothing, and Bi's in Bi₂Se₃ by over half.", "Our tests had no ²H.", "Any hyperfine field from the 4f moments of Nd and Tb is left out.", "The remaining notes are on the crystal's structure and ground state.", "Nd and Tb are calculated as trivalent, with their 4f electrons held in the core, so those moments and levels are left out. Their PAW files are pslibrary's, regenerated with an added f projector that was set by agreement with VASP.", "The gap in r²SCAN+rVV10 is usually too narrow, but the 4f levels that are left out, above all Pr's and Tb's, can really lie inside a wide gap, and make the real one narrower still.", "With spin–orbit coupling a gap in r²SCAN+rVV10 is usually too narrow, so it needn't be nearer the real one than the gap without.", "The ground state's values with spin–orbit coupling are our DFT code's without it, plus the changes that VASP finds in r²SCAN, since our DFT code can't add it with our PAW files that hold 4f electrons in the core."], "caution": "The crystal's structure or ground state is in some doubt; see the notes after the results.", "values": {"sites": {"Nd": {"Vzz_1e21_V_per_m2": null}, "Tb": {"Vzz_1e21_V_per_m2": null}, "H1": {"Vzz_1e21_V_per_m2": -0.4, "asymmetry": 0.0, "isotope": "2H", "quadrupole_coupling_size_MHz": 0.028, "highest_NQR_line_MHz": 0.021}, "H2": {"Vzz_1e21_V_per_m2": -0.35, "asymmetry": 0.0, "isotope": "2H", "quadrupole_coupling_size_MHz": 0.024, "highest_NQR_line_MHz": 0.018}, "I1": {"Vzz_1e21_V_per_m2": 7.23, "asymmetry": 0.0, "Vzz_axis": "along c", "isotope": "127I", "quadrupole_coupling_size_MHz": 120, "highest_NQR_line_MHz": 36.1}, "I2": {"Vzz_1e21_V_per_m2": 9.83, "asymmetry": 0.0, "Vzz_axis": "along c", "isotope": "127I", "quadrupole_coupling_size_MHz": 164, "highest_NQR_line_MHz": 49.1}}}, "structure": {"cell": {"a": 4.051, "c": 15.491}, "sites": [["Nd", "1a", 0, 0, 0], ["Tb", "1b", 0, 0, 0.5], ["H", "1c", "1/3", "2/3", 0], ["H", "1f", "2/3", "1/3", 0.5], ["I", "2h", "1/3", "2/3", 0.365], ["I", "2i", "2/3", "1/3", 0.1409]], "relaxed_in": "r²SCAN+rVV10", "starting_structure": "a calculated one from the Open Quantum Materials Database"}, "ground_state": {"method": "r²SCAN+rVV10", "program": "our DFT code", "energy_above_hull_meV_per_atom": 4, "magnetic_order_without_4f_moments": "none"}, "notes_on_the_results": {"notes": ["In 10²¹ V/m², Vzz comes out as +5.68 (asymmetry 0.00) at Nd and +5.49 (asymmetry 0.00) at Tb. That isn't given as a value, since the 4f electrons are frozen as a round shell, which leaves out their own gradient.", "By Löwdin's projections, I1's p orbital along the axis of Vzz holds 1.72 electrons, and the two across it 1.75 each on average; I2's p orbital along the axis of Vzz holds 1.72 electrons, and the two across it 1.76 each on average. These counts move charge from anions to cations, so they compare only between sites with like neighbours, and to about 0.03 electron. In our tests an imbalance of under 0.2 electron followed the gradient poorly.", "The remaining notes are on the crystal's structure and ground state.", "The ground state's band edges weren't searched for again with spin–orbit coupling, so its gap with that may be too wide."]}, "run_times": {"this_property": ["Our DFT code, r²SCAN+rVV10 single point with electric field gradients (8 atoms, 243 k-points): 27 s on 4 vCPUs (Intel Xeon).", "Our DFT code, r²SCAN+rVV10 single point (8 atoms, 243 k-points): 34 s on 4 vCPUs (Intel Xeon).", "Together these used 4.1 vCPU-minutes."]}}